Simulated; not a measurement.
{"material": "amorphous SiO₂/largely crystalline HfO₂ with an oxide layer of 75% P and 25% Ba", "family": "dipole layers between amorphous silica and largely crystalline hafnia", "design": {"dopant": "P", "codopant": "Ba", "share": 25}, "added_cations_1e14_per_cm2": {"Ba": 1.81, "P": 5.44}, "method": "Learned potentials made this structure. NEP89 quenched the two films, and PET-MAD relaxed them, and then, with every mass set to 25 u, melted the middle of the stack at 5000 K, held it at 3200 K for 4.5 ps, cooled it to 1400 K in 9 ps and then to 100 K, and relaxed it. r²SCAN at 500 eV (PAW, Γ point, dipole correction) then relaxed it for up to 12 steps, towards 0.12 eV/Å. Atoms tagged 0 stayed where the potentials put them, and those tagged 2 moved as one body. The undoped stacks' and crystalline oxides' values were calculated beforehand in the DFT code, with the same PAW files. A threshold shift is the vacuum step of a blank, which is the same stack with a layer of HfO₂, less this stack's. In trials with P alone, no chain of bonds joined the silica to the hafnia in 3 of 16 cells. The shift of such a cell is that of two separate faces with the oxide between them, and not of a bonded gate stack.", "check_against_measurements": "This method missed its check: for six elements, differences between mean shifts were 0.32 V off, where 0.25 was allowed and predicting no change gives 0.44. That supports a large change's direction, and not its size. The other quantities are unchecked. No measured shift was compared for Ba. No measured shift was compared for P.", "limits": "There is no silicon channel, gate metal or fixed charge, and the layer was put at the interface by hand. The potentials have no explicit long-range electrostatics. PET-MAD's energies favour large dipoles more than r²SCAN's do, so it probably exaggerates differences between layers. The slab's free faces can set its gap. The melt's height is fixed by an assumed volume for each oxide, which the added thickness mostly repeats.", "note": "This is one small glass. Its step scatters from glass to glass by 0.6 to 1.2 V, depending on the layer, so only the mean of many is a prediction. A state's shares are as the DFT code divides it among the atoms, and another division would give other shares.", "zero_of_the_shifts": "The blank only adds HfO₂ to HfO₂, which should shift nothing, yet its vacuum step lies 0.26 ± 0.05 V from that of the stack with no layer, for an unknown cause. So the zero of these shifts is unsure by about that much, and those from the blank were mostly more negative than the measured ones.", "threshold_shift_of_all_cells_V": {"mean": -0.817, "standard_error": 0.097, "cells": 127, "mean_from_the_stack_with_no_layer": -0.553}, "r2SCAN": {"vacuum_step_hafnia_less_silica_eV": -0.53, "slab_gap_eV": 3.602, "highest_filled_state_shares": {"Si": 0.0, "O": 0.95, "Hf": 0.05, "Ba": 0.0, "P": 0.0}, "lowest_empty_state_shares": {"Si": 0.0, "O": 0.48, "Hf": 0.51, "Ba": 0.0, "P": 0.0}, "threshold_shift_V": -0.63, "largest_force_left_eV_per_angstrom": 0.096, "dopants": {"Ba": {"effective_coordination_number": 5.62, "oxygen_bond_angstrom": 2.719, "share_of_its_oxygens_on_Si": 0.09, "share_of_its_oxygens_on_Hf": 0.64}, "P": {"effective_coordination_number": 3.92, "oxygen_bond_angstrom": 1.536, "share_of_its_oxygens_on_Si": 0.0, "share_of_its_oxygens_on_Hf": 0.83}}, "Si_O_Si_bridges": 47, "oxygens_on_one_Si": 2, "O_O_bonds": 0}, "structure_from_the_learned_potentials": {"cell_angstrom": [10.5, 10.5, 31.0], "elements": "Si Si O O Si O Si O Si Si O O O O O O Si O O Si O O Si O O O O O Si O O O O Si O O Si Si O O Si O Si Si O O Si Si O O O O O O Si O O O O O O O Si O O Si O Si Si O O Si O O O O O O Hf O Hf O O O Hf O O O O O O O Hf O O Hf O O O Hf O Hf Hf Hf Hf O Hf O Hf Hf O Hf O O O O O Hf O O Hf Hf O O Hf Hf O O O O O O O O O Hf Hf O O O Hf O Hf Hf Ba P P P O O O O O O O O O P O Ba P O O O P O O O O", "tags": "0101000011100001110111100100111111100110000111000101011000111001111011102221111221112111112212221111212212212112212121122121211112111222112111121111111111111111111111111", "positions_angstrom": [[4.026, 0.804, 6.417], [8.072, 3.776, 12.08], [7.85, 9.579, 5.571], [7.643, 6.609, 10.252], [6.425, 9.243, 6.328], [7.815, 1.216, 8.784], [9.622, 6.257, 6.246], [5.628, 2.714, 9.064], [4.701, 7.83, 11.226], [2.776, 2.457, 10.963], [1.151, 5.604, 12.028], [0.784, 2.546, 5.726], [5.471, 4.987, 5.777], [0.204, 5.222, 5.545], [9.85, 6.064, 7.864], [5.297, 7.708, 9.693], [6.946, 2.143, 9.798], [1.881, 9.995, 9.901], [6.724, 6.075, 7.838], [6.309, 6.469, 9.337], [10.429, 4.38, 10.002], [3.674, 3.738, 10.564], [0.446, 4.204, 11.533], [9.876, 7.841, 5.899], [8.093, 5.905, 5.736], [4.318, 9.316, 11.727], [2.8, 4.302, 5.665], [1.184, 4.244, 7.738], [7.392, 6.761, 11.852], [6.402, 1.24, 11.006], [1.43, 6.384, 9.527], [2.225, 1.99, 9.521], [7.353, 2.637, 13.03], [4.702, 4.007, 9.356], [5.589, 5.177, 9.971], [3.598, 0.368, 7.95], [8.024, 10.09, 8.694], [1.834, 6.767, 11.073], [5.884, 7.245, 12.196], [4.524, 2.376, 6.261], [1.084, 0.961, 6.029], [5.212, 10.276, 5.944], [9.383, 9.387, 6.14], [8.555, 9.399, 11.526], [9.655, 3.818, 12.419], [3.598, 1.354, 11.776], [1.238, 4.073, 6.126], [2.177, 0.593, 8.739], [4.113, 4.438, 7.918], [2.1, 2.716, 14.585], [6.049, 7.687, 5.93], [3.43, 6.818, 11.3], [2.629, 0.649, 5.548], [7.697, 9.452, 10.156], [6.877, 1.118, 12.542], [6.734, 9.429, 7.93], [9.28, 9.691, 7.746], [1.032, 0.646, 7.617], [7.802, 3.344, 10.531], [1.512, 3.033, 11.783], [1.322, 8.174, 11.664], [10.432, 10.447, 5.447], [4.257, 4.004, 6.36], [8.12, 0.068, 12.576], [7.563, 5.273, 12.536], [1.008, 9.716, 11.257], [9.964, 9.68, 10.822], [0.467, 5.274, 8.758], [4.13, 0.118, 12.728], [8.418, 7.952, 12.287], [1.018, 0.29, 12.451], [6.55, 6.152, 6.243], [5.625, 9.778, 24.741], [8.091, 8.358, 23.398], [3.075, 9.901, 24.854], [10.352, 1.435, 15.723], [2.604, 9.994, 21.318], [0.423, 8.178, 22.897], [9.398, 4.924, 21.273], [0.098, 9.929, 24.897], [9.926, 1.355, 24.544], [5.211, 0.281, 16.061], [3.293, 6.703, 20.789], [1.962, 9.197, 16.839], [9.694, 4.692, 24.411], [7.932, 10.475, 21.325], [5.955, 5.16, 19.803], [9.161, 2.967, 21.327], [1.845, 2.54, 21.097], [0.596, 5.872, 20.743], [3.186, 6.559, 24.782], [8.115, 4.506, 23.227], [3.72, 1.204, 20.958], [0.69, 3.018, 24.69], [8.559, 6.384, 24.872], [6.846, 9.963, 23.171], [7.254, 9.804, 17.346], [9.057, 3.822, 17.016], [5.439, 5.2, 22.698], [1.881, 2.83, 19.052], [5.654, 1.302, 22.935], [4.099, 8.616, 20.864], [4.33, 8.241, 24.292], [2.019, 3.014, 23.165], [3.685, 10.09, 17.43], [2.842, 8.268, 22.878], [1.731, 9.964, 23.248], [2.653, 1.07, 16.249], [4.382, 1.055, 24.545], [9.498, 1.175, 20.684], [7.913, 6.331, 21.35], [9.752, 8.034, 24.449], [0.499, 6.444, 24.753], [4.499, 2.972, 21.239], [2.92, 4.806, 22.937], [4.538, 8.4, 16.629], [5.907, 1.745, 25.553], [4.415, 4.855, 20.888], [5.248, 10.384, 20.775], [8.777, 2.964, 25.253], [7.056, 6.333, 23.354], [6.934, 10.015, 19.565], [8.165, 0.874, 23.823], [0.352, 4.712, 22.837], [4.449, 4.942, 24.446], [1.883, 6.321, 19.288], [3.215, 6.503, 17.646], [6.09, 8.138, 19.849], [3.1, 1.286, 18.998], [3.606, 3.019, 24.615], [5.47, 8.322, 22.583], [2.856, 4.528, 19.511], [0.257, 1.014, 22.769], [5.678, 6.771, 24.728], [2.86, 1.15, 23.023], [1.813, 6.468, 23.184], [9.286, 1.783, 17.275], [8.343, 0.994, 19.029], [6.138, 4.297, 25.232], [0.021, 2.179, 18.862], [1.322, 0.704, 14.392], [3.552, 8.981, 19.043], [7.166, 6.585, 19.25], [6.967, 2.812, 24.313], [1.912, 5.545, 15.25], [10.067, 8.937, 18.945], [0.603, 8.792, 16.3], [2.916, 2.563, 15.907], [5.638, 0.725, 18.373], [2.215, 3.39, 17.014], [7.269, 1.715, 16.564], [4.336, 3.017, 15.741], [0.035, 10.047, 19.854], [3.128, 10.368, 13.929], [5.828, 6.458, 17.55], [8.636, 8.485, 19.275], [0.586, 7.838, 18.952], [6.38, 0.504, 16.983], [5.594, 0.564, 13.311], [6.426, 4.36, 15.755], [4.509, 6.899, 16.863], [0.397, 7.324, 16.159], [10.06, 9.454, 17.402], [4.439, 6.121, 15.534], [9.395, 5.048, 17.913], [0.417, 5.185, 18.019], [8.511, 6.213, 17.467], [0.362, 9.498, 14.972], [8.788, 4.813, 19.33]]}, "structure_after_r2SCAN": {"cell_angstrom": [10.5, 10.5, 31.0], "elements": "Si Si O O Si O Si O Si Si O O O O O O Si O O Si O O Si O O O O O Si O O O O Si O O Si Si O O Si O Si Si O O Si Si O O O O O O Si O O O O O O O Si O O Si O Si Si O O Si O O O O O O Hf O Hf O O O Hf O O O O O O O Hf O O Hf O O O Hf O Hf Hf Hf Hf O Hf O Hf Hf O Hf O O O O O Hf O O Hf Hf O O Hf Hf O O O O O O O O O Hf Hf O O O Hf O Hf Hf Ba P P P O O O O O O O O O P O Ba P O O O P O O O O", "tags": "0101000011100001110111100100111111100110000111000101011000111001111011102221111221112111112212221111212212212112212121122121211112111222112111121111111111111111111111111", "positions_angstrom": [[4.026, 0.804, 6.417], [8.124, 3.778, 12.054], [7.85, 9.579, 5.571], [7.7, 6.566, 10.231], [6.425, 9.243, 6.328], [7.815, 1.216, 8.784], [9.622, 6.257, 6.246], [5.628, 2.714, 9.064], [4.782, 7.834, 11.116], [2.802, 2.419, 10.99], [1.259, 5.55, 11.981], [0.784, 2.546, 5.726], [5.471, 4.987, 5.777], [0.204, 5.222, 5.545], [9.85, 6.064, 7.864], [5.351, 7.666, 9.593], [6.957, 2.154, 9.787], [1.908, 9.946, 9.85], [6.724, 6.075, 7.838], [6.358, 6.423, 9.338], [10.466, 4.356, 10.002], [3.675, 3.714, 10.564], [0.506, 4.175, 11.525], [9.876, 7.841, 5.899], [8.093, 5.905, 5.736], [4.534, 9.383, 11.444], [2.8, 4.302, 5.665], [1.184, 4.244, 7.738], [7.449, 6.748, 11.832], [6.448, 1.25, 11.002], [1.468, 6.359, 9.488], [2.204, 1.962, 9.562], [7.442, 2.616, 13.019], [4.702, 4.003, 9.359], [5.612, 5.15, 9.984], [3.598, 0.368, 7.95], [8.024, 10.09, 8.694], [1.89, 6.734, 11.032], [5.936, 7.248, 12.115], [4.524, 2.376, 6.261], [1.084, 0.961, 6.029], [5.212, 10.276, 5.944], [9.383, 9.387, 6.14], [8.6, 9.38, 11.5], [9.704, 3.807, 12.404], [3.646, 1.318, 11.776], [1.238, 4.073, 6.126], [2.177, 0.593, 8.739], [4.113, 4.438, 7.918], [2.618, 2.085, 14.628], [6.049, 7.687, 5.93], [3.482, 6.867, 11.231], [2.629, 0.649, 5.548], [7.715, 9.437, 10.149], [6.951, 1.103, 12.521], [6.734, 9.429, 7.93], [9.28, 9.691, 7.746], [1.032, 0.646, 7.617], [7.83, 3.346, 10.512], [1.551, 2.992, 11.841], [1.296, 8.112, 11.588], [10.432, 10.447, 5.447], [4.257, 4.004, 6.36], [8.182, 0.05, 12.554], [7.616, 5.262, 12.505], [1.037, 9.655, 11.198], [9.99, 9.71, 10.78], [0.467, 5.274, 8.758], [4.278, 0.027, 12.586], [8.485, 7.932, 12.253], [1.12, 0.166, 12.436], [6.55, 6.152, 6.243], [6.302, 9.003, 24.674], [8.768, 7.584, 23.332], [3.753, 9.127, 24.787], [10.722, 0.845, 15.708], [3.204, 9.218, 21.249], [1.096, 7.378, 22.825], [9.977, 4.108, 21.208], [0.776, 9.154, 24.83], [10.604, 0.58, 24.478], [5.735, -0.516, 15.944], [3.843, 5.917, 20.768], [2.506, 8.35, 16.713], [10.371, 3.918, 24.345], [8.515, 9.652, 21.244], [6.528, 4.344, 19.76], [9.734, 2.162, 21.295], [2.408, 1.763, 21.054], [1.144, 4.969, 20.542], [3.864, 5.784, 24.715], [8.792, 3.732, 23.161], [4.294, 0.405, 20.86], [1.368, 2.243, 24.624], [9.237, 5.61, 24.805], [7.524, 9.188, 23.104], [7.822, 9.084, 17.245], [9.529, 3.127, 16.949], [6.104, 4.418, 22.625], [2.413, 2.062, 19.039], [6.332, 0.528, 22.869], [4.712, 7.824, 20.792], [5.007, 7.466, 24.226], [2.697, 2.239, 23.098], [4.196, 9.296, 17.345], [3.52, 7.493, 22.812], [2.409, 9.19, 23.181], [3.108, 0.321, 16.224], [5.059, 0.28, 24.478], [10.063, 0.379, 20.638], [8.51, 5.552, 21.274], [10.429, 7.259, 24.382], [1.177, 5.67, 24.686], [5.007, 2.189, 21.263], [3.598, 4.032, 22.871], [5.092, 7.621, 16.571], [6.585, 0.97, 25.486], [4.981, 4.057, 20.855], [5.831, 9.614, 20.693], [9.455, 2.19, 25.186], [7.733, 5.558, 23.288], [7.495, 9.233, 19.472], [8.843, 0.1, 23.756], [1.003, 3.979, 22.749], [5.127, 4.167, 24.38], [2.468, 5.559, 19.218], [3.722, 5.731, 17.534], [6.638, 7.35, 19.77], [3.623, 0.517, 18.934], [4.283, 2.244, 24.549], [6.127, 7.557, 22.507], [3.438, 3.756, 19.446], [0.91, 0.226, 22.704], [6.356, 5.996, 24.662], [3.537, 0.375, 22.957], [2.49, 5.694, 23.117], [9.711, 1.113, 17.296], [8.837, 0.27, 19.02], [6.815, 3.523, 25.166], [0.53, 1.443, 18.826], [1.615, 0.212, 14.369], [4.09, 8.185, 18.98], [7.711, 5.786, 19.21], [7.644, 2.037, 24.247], [2.378, 4.802, 15.282], [10.633, 8.178, 18.863], [1.109, 8.084, 16.183], [3.428, 1.815, 15.941], [6.112, -0.12, 18.277], [2.722, 2.642, 17.038], [7.713, 1.0, 16.545], [4.859, 2.217, 15.824], [0.606, 9.292, 19.773], [3.354, 9.923, 13.711], [6.316, 5.65, 17.515], [9.194, 7.745, 19.188], [1.136, 7.064, 18.877], [6.875, -0.268, 16.892], [5.664, 0.563, 13.283], [6.93, 3.617, 15.77], [5.038, 6.118, 16.782], [0.799, 6.65, 15.957], [10.634, 8.735, 17.344], [4.966, 5.359, 15.451], [9.922, 4.346, 17.835], [0.937, 4.5, 17.843], [9.015, 5.506, 17.435], [0.874, 8.909, 14.929], [9.361, 4.044, 19.256]]}, "run_times": ["melt and quench of 2 cells with the learned potential PET-MAD, 64 runs (169 atoms): 2,009 to 7,471 s each on 4 vCPUs (AMD EPYC, Intel Xeon).", "r²SCAN relaxation, 128 runs (169 atoms): 152 to 1,384 s each on 16 vCPUs (AMD EPYC, Intel Xeon).", "HSE06 single point, 4 runs (169 atoms): 619 to 763 s each on 16 vCPUs (AMD EPYC)."]}